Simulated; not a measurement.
{"formula": "Na2W2O7", "space_group": "Cmc2_1", "property": "refractive index and optical absorption", "method": {"name": "r²SCAN by independent particles, moved to HSE06's gap, without excitons, local fields, phonons or spin–orbit coupling", "program": "dft", "known_error": "In our tests on 54 crystals with direct gaps over 1.2 eV, it missed the refractive index measured below the gap by 3% on average, while Abbe numbers were about a quarter too high, and absorption near the edge was often only half the measured."}, "notes": ["If p, d or f levels of W form a band edge, spin–orbit coupling mixes them, which can brighten a weak or forbidden transition, though not one that parity forbids, and can shrink the spread between polarisations.", "The onsets share the error of HSE06's gap. In our tests on 25 oxides of early transition metals to which it gave 2 to 4 eV, HSE06 missed the measured gap, mostly an edge of absorption, by 0.4 eV on average, and was usually too wide.", "The remaining notes are on the crystal's structure and ground state.", "A real form can lie above another if it is made at high pressure or temperature. DFT can also misrank two forms, as r²SCAN puts rutile above anatase, and hcp Co above bcc.", "The gap in r²SCAN is typically 20 to 30% too narrow, by our tests."], "caution": "Some of these results are doubtful; see the notes after them.", "structure": {"cell": {"a": 3.797, "b": 26.664, "c": 5.458}, "sites": [["Na", "4a", 0, 0.0505, 0], ["Na", "4a", 0, 0.2149, 0.4523], ["W", "4a", 0, 0.3405, 0.478], ["W", "4a", 0, 0.4447, 1.0033], ["O", "4a", 0, 0.0476, 0.526], ["O", "4a", 0, 0.147, 1.0024], ["O", "4a", 0, 0.29, 0.6891], ["O", "4a", 0, 0.3064, 0.206], ["O", "4a", 0, 0.3915, 0.809], ["O", "4a", 0, 0.4101, 0.3057], ["O", "4a", 0, 0.4911, 0.7428]], "relaxed_in": "r²SCAN", "starting_structure": "a calculated one from the Materials Project"}, "values": {"refractive_index_at_long_wavelengths": 2.1, "electronic_permittivity": 4.43, "refractive_index_at_589_nm": 2.18, "refractive_index_at_589_nm_by_polarisation": {"along a": 2.17, "along b": 2.15, "along c": 2.22}, "birefringence_at_long_wavelengths": 0.066, "birefringence_at_589_nm": 0.072, "abbe_number": 20, "onset_of_direct_absorption_at_1_per_μm_eV": 4.39, "onset_above_band_gap_eV": 0.8, "onset_of_direct_absorption_at_10_per_μm_eV": 4.61, "direct_absorption_at_589_nm_per_μm": 0, "efficiency_of_an_ideal_solar_cell_0.5_μm_thick_by_direct_absorption_percent": 0.0}, "ground_state": {"method": "r²SCAN", "program": "dft", "energy_above_hull_meV_per_atom": 9, "magnetic_order": "none"}, "notes_on_the_results": {"notes": ["Every transition is moved up by 0.97 eV, which makes the least direct gap 3.85 eV, as in HSE06. The band gap in HSE06 is 3.59 eV, and without phonons nothing is absorbed between the two.", "The transition across r²SCAN's least direct gap, at Γ, is forbidden or nearly so: its Kane energy 2|p|²/m is under 0.01 eV. The first transition at that point whose mean Kane energy is 1 eV or more lies 0.75 eV higher.", "Direct absorption that is under 1 per μm, but can still matter in a thick piece, begins at the least direct gap of 3.85 eV.", "Some polarisation reaches 1 per μm at 4.24 eV, and at 4.56 eV all of them do, a spread of 0.32 eV. By axis, it is first reached at 4.24 eV along a, 4.56 eV along b and 4.51 eV along c.", "Up to 11 eV, the mean ε₂, smoothed, has peaks of 4.9 at 4.9 eV and 8.5 at 6.5 eV.", "Spin–orbit coupling, which is left out, narrows the least direct gap by 0.05 eV, and may move the onsets by as much.", "The remaining notes are on the crystal's structure and ground state.", "The crystal lies 9 meV per atom above another structure of this formula, a measured one (COD 2106575) in space group Cmce."]}, "run_times": {"this_property": ["HSE06 single point with band energies (22 atoms, 60 k-points, bands at 5 k-points): 64 s on 16 vCPUs (AMD EPYC).", "r²SCAN single point with independent-particle optics, 2 runs (22 atoms, 80 k-points): 48 s (1 k-point for the optics, 54 empty bands) and 12 min (82 empty bands) on 4 vCPUs (AMD EPYC).", "Together these used 70 vCPU-minutes."]}}